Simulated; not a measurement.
{"formula": "ZrMo2B4", "space_group": "Immm", "property": "orbital make-up of the electronic states", "method": {"name": "r²SCAN, with Löwdin's projections of the states", "program": "our DFT code", "known_error": "In our tests on 61 crystals, our DFT code and VASP agreed within 0.05 eV on a centre and 1 point on a share nine times in ten, but another choice of orbitals often changes a share by 10 to 60% of itself, and typically moves a centre by 0.1 eV, or by 0.3 for an early metal's d and 0.7 for a metal's p."}, "notes": ["Our DFT code projects the states on free atoms' orbitals, made orthogonal by Löwdin's method, and our own script averages over energy, so counts and shares are approximate.", "A shell's centre is the mean energy of the middle 80% of its filled states, over all its element's atoms, and its marks are the means around their 10% and 90% points. Its count includes its share of the bonds, so a formally empty shell has one too.", "Energies are from the Fermi level, and states are counted down to −17 eV. A shell may have gaps between its marks, so its centre is a mean and needn't be a level. Weight in a distant band can pull a mark far out, and the centre too.", "Densities of states are of both spins, and are converged to about 5%, except beside narrow peaks and in dips. Those at the Fermi level are averaged over about 0.1 eV, so beside a steep edge they take in its tail.", "The rest of the states lies in shells that aren't named, such as most elements' outer s, or in no orbital, as between the atoms. Most metals' empty p shells aren't projected on, so their neighbours' counts and shares take in part of that weight."], "structure": {"cell": {"a": 3.131, "b": 3.291, "c": 13.93}, "sites": [["Zr", "2a", 0, 0, 0], ["Mo", "4j", 0.5, 0, 0.1881], ["B", "4i", 0, 0, 0.4308], ["B", "4j", 0.5, 0, 0.3634]], "relaxed_in": "r²SCAN", "starting_structure": "a calculated one from the Alexandria database"}, "values": {"filled_shells": {"Zr 4d": {"electrons_per_atom": 3.1, "centre_eV": -4.23, "lower_mark_eV": -9.8, "upper_mark_eV": -1.0}, "Mo 4d": {"electrons_per_atom": 5.1, "centre_eV": -3.66, "lower_mark_eV": -7.3, "upper_mark_eV": -0.9}, "B 2p": {"electrons_per_atom": 2.5, "centre_eV": -5.14, "lower_mark_eV": -9.4, "upper_mark_eV": -2.5}}, "states_at_the_fermi_level_per_eV_per_atom": 0.35, "mean_states_per_eV_per_atom_in_ranges_from_the_fermi_level": {"−1.5 to 0 eV": 0.23, "−0.3 to 0 eV": 0.31, "0 to 0.3 eV": 0.37, "0 to 1.5 eV": 0.5}, "shares_at_the_fermi_level_percent": {"Mo 4d": 63, "Zr 4d": 17, "B 2p": 17, "the rest": 3}, "states_at_the_fermi_level_per_eV_per_atom_of_its_element": {"Zr 4d": 0.42, "Mo 4d": 0.76, "B 2p": 0.1}}, "ground_state": {"method": "r²SCAN", "program": "our DFT code", "energy_above_hull_meV_per_atom": 76, "magnetic_order": "none"}, "notes_on_the_results": {"notes": ["Within 1.5 eV of the Fermi level the density of states, per eV and atom and averaged over about 0.1 eV, is highest (0.70) at +1.15 eV. Within 1.5 eV of the Fermi level it is lowest (0.14) at −1.15 eV."]}, "run_times": {"this_property": ["Our DFT code, r²SCAN single point with density of states (7 atoms, 12×12×12 k-mesh, 21×21×21 k-mesh for the density of states): 18 s on 16 vCPUs (AMD EPYC)."]}}